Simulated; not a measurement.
{"formula": "Ho5Os4Ge10", "space_group": "P4/mbm", "property": "Mössbauer parameters", "of": {"nucleus": "189Os"}, "method": {"name": "r²SCAN", "program": "our DFT code", "known_error": "These runs use's own PAW data, which differ from the ground state's."}, "notes": ["The parameters are for atoms at rest. Velocities are for the γ ray of 36.2 keV. The coupling is eQVzz, for the ground level's tabulated quadrupole moment Q of +860 mb (Stone, IAEA, INDC(NDS)-0833, 2021).", "The isomer shift is against a source of ¹⁸⁹Ir, from the density at the nucleus by a straight line that is fitted to the measured shifts of 5 sites. So few sites, none of them in an alloy, make the known error itself unsure, and three of them are complex ions, which we calculated in salts of our own choice. We haven't compared this nucleus's calculated couplings with measured ones. Any hyperfine field from the 4f moments of Ho is left out.", "Spin–orbit coupling is left out, which can move the gradients at and beside Os. In our tests it moved some heavy elements' by next to nothing, and Bi's in Bi₂Se₃ by over half.", "The remaining notes are on the crystal's structure and ground state.", "Ho is calculated as trivalent, with its 4f electrons held in the core, so their moment and levels are left out. Its PAW file is pslibrary's, regenerated with an added f projector that was set by agreement with VASP.", "The ground state's values with spin–orbit coupling are our DFT code's without it, plus the changes that VASP finds in r²SCAN, since our DFT code can't add it with our PAW files that hold 4f electrons in the core."], "values": {"sites": {"Os": {"isomer_shift_mm_per_s": 0.18, "quadrupole_coupling_mm_per_s": -6.74, "Vzz_1e21_V_per_m2": -9.47, "asymmetry": 0.76, "Vzz_axis": "at right angles to c"}}}, "structure": {"cell": {"a": 12.995, "c": 4.284}, "sites": [["Ho", "2a", 0, 0, 0], ["Ho", "4h", 0.1176, 0.6176, 0.5], ["Ho", "4h", 0.3274, 0.8274, 0.5], ["Os", "8i", 0.0187, 0.2468, 0], ["Ge", "4g", 0.4322, 0.9322, 0], ["Ge", "8i", 0.1644, 0.8005, 0], ["Ge", "8j", 0.0079, 0.1582, 0.5]], "relaxed_in": "r²SCAN", "starting_structure": "a calculated one from the Materials Project"}, "ground_state": {"method": "r²SCAN", "program": "our DFT code", "energy_above_hull_meV_per_atom": 0, "magnetic_order_without_4f_moments": "none"}, "notes_on_the_results": {"notes": ["By Löwdin's projections in our DFT code, Os's d orbitals hold 7.20 electrons, and dxy + dx²−y² − (dxz + dyz)/2 − dz² is −0.01, with z along the axis of Vzz. These counts move charge from anions to cations, so they compare only between sites with like neighbours, and to about 0.03 electron. A positive imbalance makes Vzz more positive, but uneven p orbitals, which aren't counted, often outweigh it."]}, "run_times": {"this_property": ["Our DFT code, r²SCAN single point with electric field gradients (38 atoms, 144 k-points): 4.8 min on 4 vCPUs (Intel Xeon).", "Our DFT code, r²SCAN single point with electric field gradients on a coarser k-mesh as a check (38 atoms, 80 k-points): 2.9 min on 4 vCPUs (Intel Xeon).", "Our DFT code, r²SCAN single point (38 atoms, 126 k-points): 92 s on 16 vCPUs (Intel Xeon).", "Together these used 55 vCPU-minutes."]}}